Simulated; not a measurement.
{"formula": "Ba2Ag2Ga", "space_group": "C2/m", "property": "relaxed structure and formation energy", "method": {"name": "r²SCAN", "program": "dft", "known_error": "On alloys and other crystals with few anions or none in our tests, it missed measured formation enthalpies by 0.05 eV per atom and volumes by 1.5% on average. Its competing phases and elements may have used any of our builds. Put on one zero, their energies agreed within 0.13 meV per atom in nine of ten, but about one magnetic run in fifty ended in another state."}, "notes": ["A learned potential took the relaxation's first steps, and DFT finished it. No distortion of lower symmetry was looked for, except any that an order of spins or orbitals brings, so the crystal may be unstable against one.", "In our tests the cohesive energies of 22 transition metals missed by 0.4 eV per atom on average, and a compound carries its elements' errors in proportion.", "The states at the Fermi level are averaged over about 0.1 eV.", "A label such as Ba1 counts that element's sites, in the structure's order.", "The formation energy is relative to bcc Ba, fcc Ag and α-Ga.", "Our list of phases has no other structure of this formula, so none was compared."], "values": {"formation_energy_eV_per_atom": -0.304, "energy_above_hull_meV_per_atom": 66, "cohesive_energy_eV_per_atom": 2.83, "band_gap_eV": 0.0, "states_at_fermi_level_per_eV_per_atom": 0.59, "unenhanced_sommerfeld_coefficient_mJ_per_K2_per_mol_of_atoms": 1.4, "density_g_per_cm3": 5.73, "volume_Å3_per_atom": 32.46, "magnetic_order": "antiferromagnetic", "kind_of_order_is_decided_in_this_method": true, "net_moment_μB_per_formula_unit": 0.0, "dimensions_of_bonding": 3, "is_polar": false, "nearest_neighbours_Å": {"Ag–Ga": 2.68, "Ba–Ag": 3.38}, "neighbours": {"Ba1": "6 Ag (3 at 3.38, 2 at 3.64 and 1 at 3.72 Å), 2 Ga at 3.47 Å and 3 Ba (1 at 4.26 and 2 at 4.29 Å)", "Ba2": "7 Ag at 3.47 to 3.76 Å and 4 Ga (1 at 3.51, 1 at 3.54 and 2 at 3.57 Å)", "Ag1": "2 Ga at 2.68 Å, 1 Ag at 2.82 Å and 6 Ba at 3.38 to 3.63 Å", "Ag2": "1 Ga at 2.77 Å, 1 Ag at 2.98 Å (Ga–Ag–Ag 119°) and 7 Ba at 3.38 to 3.76 Å", "Ga": "3 Ag (2 at 2.68 and 1 at 2.77 Å) and 6 Ba at 3.47 to 3.57 Å"}, "lowest_mixture_of_other_formulas": [{"formula": "BaAg2", "space_group": "P6/mmm", "share_of_atoms": 0.5, "formation_energy_eV_per_atom": -0.291, "structure_is_from": "the Materials Project"}, {"formula": "Ba5Ga6", "space_group": "P6_3/mcm", "share_of_atoms": 0.367, "formation_energy_eV_per_atom": -0.515, "structure_is_from": "the Materials Project"}, {"formula": "BaAg", "space_group": "Pnma", "share_of_atoms": 0.133, "formation_energy_eV_per_atom": null, "structure_is_from": "the Materials Project"}], "energy_above_that_mixture_meV_per_atom": 66}, "structure": {"cell": {"a": 12.245, "b": 4.725, "c": 12.432, "beta": 115.52}, "sites": [["Ba", "4i", 0.0954, 0, 0.3916], ["Ba", "4i", 0.2993, 0, 0.8617], ["Ag", "4i", 0.0406, 0, 0.9096], ["Ag", "4i", 0.394, 0, 0.3808], ["Ga", "4i", 0.433, 0, 0.1774]], "relaxed_in": "r²SCAN", "before_relaxation": {"source": "a calculated one from the Alexandria database", "space_group": "C2/m", "cell": {"a": 12.393, "b": 4.761, "c": 12.543, "beta": 116.95}, "sites": [["Ba", "4i", 0.0937, 0, 0.3919], ["Ba", "4i", 0.3015, 0, 0.8587], ["Ag", "4i", 0.0449, 0, 0.9121], ["Ag", "4i", 0.3892, 0, 0.3794], ["Ga", "4i", 0.4284, 0, 0.1751]]}}, "notes_on_the_results": {"notes": ["The hull is built from a list of measured and predicted phases of these elements, in the same method. Most of those were relaxed by a learned potential and then loosely by DFT, which in a few left the potential's cell as it was. Unlike the crystal, the competing phases and elements weren't searched for opposed orders of spins that no one atom holds, which could lower some of them.", "The BaAg₂ in the mixture lies 7 meV per atom below a measured form, which is in space group Imma (COD 2009180).", "Each spin is spread over several atoms or lies between them. The spin density's absolute value adds up to 0.67 μB per formula unit, and the moments within atomic spheres, without their signs, to 0.19. The state that counts as parallel spins has a net moment of 0.47 μB per formula unit. DFT often gives a metal weak moments that the real one lacks, so this one's may not be real."]}, "run_times": {"relaxation_and_ground_state": ["The learned potential PET-MAD, first guess at the structure, which DFT may not use (10 atoms): 11 s on 4 vCPUs (AMD EPYC).", "r²SCAN single point, 2 runs (10 atoms): 16 s (120 k-points, light settings) and 26 s (36 k-points, spin-polarised) on 4 vCPUs (AMD EPYC).", "r²SCAN single point, 11 runs: from 11 s (10 atoms, 120 k-points, spin-polarised, light settings) to 48 s (20 atoms, 64 k-points, spin-polarised, light settings) on 16 vCPUs (AMD EPYC), summing to 3.6 min.", "r²SCAN relaxation, 2 runs (10 atoms, 135 k-points): 14 s (4 steps) and 25 s (spin-polarised, 5 steps) on 16 vCPUs (AMD EPYC).", "r²SCAN single point, 21 runs (spin-polarised): from 17 s (10 atoms, 48 k-points, light settings) to 6.0 min (20 atoms, 160 k-points) on 4 vCPUs (Intel Xeon), summing to 31 min.", "r²SCAN single point, 2 runs (20 atoms, 405 k-points, spin-polarised): 7.8 to 11 min each on 16 vCPUs (Intel Xeon).", "r²SCAN single point with band energies (20 atoms, 160 k-points, bands at 96 k-points, spin-polarised): 99 s on 16 vCPUs (AMD EPYC).", "Together these used 8.7 vCPU-hours."]}}